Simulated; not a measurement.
{"series": "Core levels after a step on hydroxylated monoclinic HfO₂(001), with 7.6 bridging OH per nm²: first HfL₄ binds at O–H and loses L as HL; then the grafted group loses L as HL to another O–H; and in this step the grafted group loses L as HL to another O–H", "what_changes": "the ligand L", "about": "These values are gathered from the members' own records, and the series may have further members that aren't given here. A pair of members is compared in the methods that have both. The methods disagree on it if two put it in opposite orders, each by more than any stated margin, and it's otherwise too close to tell if one is within that margin. Signs are counted likewise. A percentage is null where the mean size is within the margin. Agreement between methods doesn't show that they're right.", "quantities": [{"quantity": "Hf 4f7/2 binding energy from the clean face's vacuum level, in eV", "methods_and_checks": ["Plane-wave PAW DFT in VASP 6.6.1, as the difference of total energies with and without a core hole, corrected on a surface for the hole's periodic images. Each functional takes the same structure, which r²SCAN+rVV10 in our DFT code relaxed, mostly from a learned potential's proposal. Each element's binding energies are tied to one measured line, so the functionals' agreement on their size shows little, and it's their changes between members that test them. The runs have a frozen core, and on our test molecules r²SCAN's 2p shifts of Al, Si, P and S were on average 6 to 7% larger than all-electron PySCF's, by up to 0.6 eV, and some metals' were off by as large a share or more. A small shift whose initial- and final-state parts nearly cancel can be off by a larger one. A member with unlike atoms of an element gives the sort that its note names. Unless the quantity names an element, that atom can be of another element from one member to the next, as the one that binds comes first. Outside metals each face has its own zero, its vacuum level, so a change of binding energy between faces includes that of their potentials, and spectra wouldn't show it as it stands. Members can differ in their site and coverage, and their own records have the known errors."], "members": [{"member": "Cl", "note": "4f7/2 of Hf in ClHf, bonded to Cl, and to 4 O of the surface; its sort is unchecked against measurements", "r²SCAN": 21.05, "HSE06": 21.04, "PBEsol": 20.71}, {"member": "NEtMe", "note": "4f7/2 of Hf in C3H8HfN, bonded to N, and to 4 O of the surface; its sort is unchecked against measurements", "r²SCAN": 20.98, "HSE06": 20.99, "PBEsol": 20.63}, {"member": "NMe₂", "note": "4f7/2 of Hf in C2H6HfN, bonded to N, and to 4 O of the surface; its sort is unchecked against measurements", "r²SCAN": 20.44, "HSE06": 20.42, "PBEsol": 20.14}], "agreement": {"margin": 0.1, "all methods": {"on_each_member's_sign": {"agree": 3, "disagree": 0}, "on_each_pair's_order": {"agree": 2, "disagree": 0, "too_close_to_tell": 1}}, "HSE06 against r²SCAN": {"on_each_member's_sign": {"agree": 3, "disagree": 0}, "on_each_pair's_order": {"agree": 2, "disagree": 0, "too_close_to_tell": 1}, "mean_difference": -0.00667, "mean_absolute_difference_as_percent_of_the_mean_size": 0.1, "mean_absolute_difference_in_changes_between_members_as_percent_of_their_mean_size": 4.9}, "PBEsol against r²SCAN": {"on_each_member's_sign": {"agree": 3, "disagree": 0}, "on_each_pair's_order": {"agree": 2, "disagree": 0, "too_close_to_tell": 1}, "mean_difference": -0.33, "mean_absolute_difference_as_percent_of_the_mean_size": 1.6, "mean_absolute_difference_in_changes_between_members_as_percent_of_their_mean_size": 8.2}}}, {"quantity": "shift from the substrate's own line, of a surface atom that the species has changed, in eV", "methods_and_checks": ["Plane-wave PAW DFT in VASP 6.6.1, as the difference of total energies with and without a core hole, corrected on a surface for the hole's periodic images. Each functional takes the same structure, which r²SCAN+rVV10 in our DFT code relaxed, mostly from a learned potential's proposal. Each element's binding energies are tied to one measured line, so the functionals' agreement on their size shows little, and it's their changes between members that test them. The runs have a frozen core, and on our test molecules r²SCAN's 2p shifts of Al, Si, P and S were on average 6 to 7% larger than all-electron PySCF's, by up to 0.6 eV, and some metals' were off by as large a share or more. A small shift whose initial- and final-state parts nearly cancel can be off by a larger one. A member with unlike atoms of an element gives the sort that its note names. Unless the quantity names an element, that atom can be of another element from one member to the next, as the one that binds comes first. Outside metals each face has its own zero, its vacuum level, so a change of binding energy between faces includes that of their potentials, and spectra wouldn't show it as it stands. Members can differ in their site and coverage, and their own records have the known errors."], "members": [{"member": "Cl", "note": "1s of surface O bonded to Hf, and to Hf of the species; its sort is unchecked against measurements", "r²SCAN": -0.88, "HSE06": -0.88, "PBEsol": -0.83}, {"member": "NEtMe", "note": "1s of surface O bonded to 2 Hf, and to Hf of the species; the mean of 2 at -0.24 and 1 at 0.35 in r²SCAN; its sort is unchecked against measurements", "r²SCAN": -0.04, "HSE06": -0.01, "PBEsol": -0.03}, {"member": "NMe₂", "note": "1s of surface O bonded to Hf, and to Hf of the species; its sort is unchecked against measurements", "r²SCAN": -1.03, "HSE06": -1.05, "PBEsol": -0.97}], "agreement": {"margin": 0.1, "all methods": {"on_each_member's_sign": {"agree": 2, "disagree": 0, "too_close_to_tell": 1}, "on_each_pair's_order": {"agree": 3, "disagree": 0}}, "HSE06 against r²SCAN": {"on_each_member's_sign": {"agree": 2, "disagree": 0, "too_close_to_tell": 1}, "on_each_pair's_order": {"agree": 3, "disagree": 0}, "mean_difference": 0.00333, "mean_absolute_difference_as_percent_of_the_mean_size": 2.6, "mean_absolute_difference_in_changes_between_members_as_percent_of_their_mean_size": 5.1}, "PBEsol against r²SCAN": {"on_each_member's_sign": {"agree": 2, "disagree": 0, "too_close_to_tell": 1}, "on_each_pair's_order": {"agree": 3, "disagree": 0}, "mean_difference": 0.04, "mean_absolute_difference_as_percent_of_the_mean_size": 6.2, "mean_absolute_difference_in_changes_between_members_as_percent_of_their_mean_size": 5.1}}}, {"quantity": "N 1s binding energy from the clean face's vacuum level, in eV", "methods_and_checks": ["Plane-wave PAW DFT in VASP 6.6.1, as the difference of total energies with and without a core hole, corrected on a surface for the hole's periodic images. Each functional takes the same structure, which r²SCAN+rVV10 in our DFT code relaxed, mostly from a learned potential's proposal. Each element's binding energies are tied to one measured line, so the functionals' agreement on their size shows little, and it's their changes between members that test them. The runs have a frozen core, and on our test molecules r²SCAN's 2p shifts of Al, Si, P and S were on average 6 to 7% larger than all-electron PySCF's, by up to 0.6 eV, and some metals' were off by as large a share or more. A small shift whose initial- and final-state parts nearly cancel can be off by a larger one. A member with unlike atoms of an element gives the sort that its note names. Unless the quantity names an element, that atom can be of another element from one member to the next, as the one that binds comes first. Outside metals each face has its own zero, its vacuum level, so a change of binding energy between faces includes that of their potentials, and spectra wouldn't show it as it stands. Members can differ in their site and coverage, and their own records have the known errors."], "members": [{"member": "NEtMe", "note": "1s of N in C3H8HfN, bonded to 2 C and Hf; its sort is unchecked against measurements", "r²SCAN": 402.73, "HSE06": 402.81, "PBEsol": 402.86}, {"member": "NMe₂", "note": "1s of N in C2H6HfN, bonded to 2 C and Hf; its sort is unchecked against measurements", "r²SCAN": 402.35, "HSE06": 402.41, "PBEsol": 402.48}], "agreement": {"margin": 0.1, "all methods": {"on_each_member's_sign": {"agree": 2, "disagree": 0}, "on_each_pair's_order": {"agree": 1, "disagree": 0}}, "HSE06 against r²SCAN": {"on_each_member's_sign": {"agree": 2, "disagree": 0}, "on_each_pair's_order": {"agree": 1, "disagree": 0}, "mean_difference": 0.07, "mean_absolute_difference_as_percent_of_the_mean_size": 0.0, "mean_absolute_difference_in_changes_between_members_as_percent_of_their_mean_size": 5.3}, "PBEsol against r²SCAN": {"on_each_member's_sign": {"agree": 2, "disagree": 0}, "on_each_pair's_order": {"agree": 1, "disagree": 0}, "mean_difference": 0.13, "mean_absolute_difference_as_percent_of_the_mean_size": 0.0, "mean_absolute_difference_in_changes_between_members_as_percent_of_their_mean_size": 0.0}}}, {"quantity": "C 1s binding energy from the clean face's vacuum level, in eV", "methods_and_checks": ["Plane-wave PAW DFT in VASP 6.6.1, as the difference of total energies with and without a core hole, corrected on a surface for the hole's periodic images. Each functional takes the same structure, which r²SCAN+rVV10 in our DFT code relaxed, mostly from a learned potential's proposal. Each element's binding energies are tied to one measured line, so the functionals' agreement on their size shows little, and it's their changes between members that test them. The runs have a frozen core, and on our test molecules r²SCAN's 2p shifts of Al, Si, P and S were on average 6 to 7% larger than all-electron PySCF's, by up to 0.6 eV, and some metals' were off by as large a share or more. A small shift whose initial- and final-state parts nearly cancel can be off by a larger one. A member with unlike atoms of an element gives the sort that its note names. Unless the quantity names an element, that atom can be of another element from one member to the next, as the one that binds comes first. Outside metals each face has its own zero, its vacuum level, so a change of binding energy between faces includes that of their potentials, and spectra wouldn't show it as it stands. Members can differ in their site and coverage, and their own records have the known errors."], "members": [{"member": "NEtMe", "note": "1s of C in C3H8HfN, bonded to 2 H, N and C; its sort is unchecked against measurements", "r²SCAN": 290.8, "HSE06": 290.87, "PBEsol": 290.77}, {"member": "NMe₂", "note": "1s of C in C2H6HfN, bonded to 3 H and N; its sort is unchecked against measurements", "r²SCAN": 290.19, "HSE06": 290.23, "PBEsol": 290.15}], "agreement": {"margin": 0.1, "all methods": {"on_each_member's_sign": {"agree": 2, "disagree": 0}, "on_each_pair's_order": {"agree": 1, "disagree": 0}}, "HSE06 against r²SCAN": {"on_each_member's_sign": {"agree": 2, "disagree": 0}, "on_each_pair's_order": {"agree": 1, "disagree": 0}, "mean_difference": 0.055, "mean_absolute_difference_as_percent_of_the_mean_size": 0.0, "mean_absolute_difference_in_changes_between_members_as_percent_of_their_mean_size": 4.9}, "PBEsol against r²SCAN": {"on_each_member's_sign": {"agree": 2, "disagree": 0}, "on_each_pair's_order": {"agree": 1, "disagree": 0}, "mean_difference": -0.035, "mean_absolute_difference_as_percent_of_the_mean_size": 0.0, "mean_absolute_difference_in_changes_between_members_as_percent_of_their_mean_size": 1.6}}}]}